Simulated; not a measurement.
{"material": "amorphous Al₀.₇Si₀.₃O₁.₂N₀.₃ on 4H-SiC", "family": "amorphous insulators on GaN and silicon carbide", "design": {"channel": "4H-SiC", "host": "Al", "guest": "Si", "share": 0.3, "nitrogen": 0.2}, "what": "one cell of amorphous Al₀.₇Si₀.₃O₁.₂N₀.₃", "formula": "Al35N15O60Si15", "method": "Quenched from the melt with the learned potential PET-MAD, which also gave the vibrations, and relaxed with its cell in r²SCAN (our DFT code). The gap with vibrations is from one snapshot, so its difference from the gap at rest is noisy. A gap is at Γ. It passes over one filled level for every 20 anions, and up to as many empty ones that are spread over fewer than ten atoms. Our DFT code is version 0.2.0, and VASP is version 6.6.1, in our patched build r10. PET-MAD gives forces in two ways, as the gradient of its energy and by a quicker direct prediction, which needn't agree with it. This cell was quenched with the gradient, and the glasses in the method's own check against measurements with the direct forces. The optical permittivity is from r²SCAN in VASP.", "check_against_measurements": {"summary": "Barriers for holes were compared with 18 photoemission values from three groups, mostly of simple oxides on GaN. A change of insulator within one group's values was 0.63 eV off, against 1.03 eV for predicting no change, but among the metal oxides alone it was hardly better than predicting no change. Barriers for electrons failed the same check (1.6 eV off, no better than no change), and oxynitrides, the interface's own dipole and the other properties are unchecked.", "properties": {"barrier for holes": {"bar": "missed, with an error in a change of 0.63 eV, where 0.5 was allowed and predicting no change gives 1.03", "least_change_taken_as_resolved": "0.65 eV"}}, "failed": {"barrier for electrons": "an error in a change of 1.63 eV, against a bar of 0.50 and 1.60 for predicting no change"}}, "known_limit": "Against 12 measured cases on GaN and SiC, ten of this method's conduction edges were within about 0.8 eV, as often high as low. MgO's was about 3 eV too low, and that of an oxide of Al and Ti 1.5 eV too high. So a change in the barrier for electrons between insulators was no better than predicting none.", "caveats": ["By our own rule, a cell is partly crystallised if its cations' strongest Bragg peak is over half a perfect crystal's. Glassy ones have 0.15 to 0.4 of it, and some lie between.", "The hybrid's gaps of these glasses can miss those of real films by about 2 eV either way. Silica's is 9.9 eV against a measured 8.9 (Afanas'ev and Stesmans, 2000), and MgO's barriers on GaN are 2.3 eV for holes and 0.1 for electrons, against a measured 1.2 and 2.8 (Supardan and colleagues, 2019)."], "quench_ps": 14.1, "partly_crystallised": false, "density_g_cm3": 2.682, "optical_permittivity_zz": 2.734, "gap_ev": {"r2scan": 4.066, "hse06": 5.047, "dielectric_dependent_pbe0": 6.859, "dielectric_dependent_pbe0_with_vibrations": 6.684}, "cations": {"Al": {"anions_around": 4.371, "median_bond_angstrom": 1.826}, "Si": {"anions_around": 4.0, "median_bond_angstrom": 1.668}}, "largest_force_left_ev_angstrom": 0.028, "structure_from_learned_potential": {"lattice_angstrom": [[11.651, 0.0, 0.0], [0.0, 11.651, 0.0], [0.0, 0.0, 11.651]], "sites_fractional": [["Si", 0.3762, 0.5292, 0.3985], ["O", 0.2662, 0.9595, 0.1128], ["N", 0.3732, 0.4198, 0.8639], ["O", 0.6515, 0.9935, 0.3127], ["O", 0.476, 0.5449, 0.4968], ["O", 0.9304, 0.2473, 0.6231], ["O", 0.8697, 0.8189, 0.676], ["Si", 0.9783, 0.8764, 0.2126], ["N", 0.8378, 0.5312, 0.3054], ["O", 0.8231, 0.1409, 0.1672], ["O", 0.4412, 0.8707, 0.2666], ["N", 0.252, 0.0145, 0.3713], ["N", 0.1602, 0.1143, 0.9717], ["N", 0.1506, 0.3934, 0.9451], ["Al", 0.9715, 0.92, 0.6373], ["O", 0.4016, 0.1174, 0.9825], ["Al", 0.0691, 0.2445, 0.9715], ["Al", 0.7569, 0.0039, 0.2071], ["Si", 0.0688, 0.3783, 0.1914], ["Si", 0.7754, 0.6433, 0.3786], ["O", 0.0402, 0.2514, 0.1305], ["Al", 0.3414, 0.9852, 0.2393], ["Si", 0.0519, 0.4983, 0.9906], ["Al", 0.6475, 0.1727, 0.8362], ["Al", 0.4809, 0.4125, 0.1602], ["Si", 0.4191, 0.5482, 0.9239], ["Al", 0.2912, 0.3948, 0.0248], ["O", 0.7136, 0.7263, 0.2809], ["O", 0.3058, 0.1733, 0.7908], ["Al", 0.972, 0.1271, 0.2071], ["Al", 0.5397, 0.9091, 0.5438], ["Al", 0.8284, 0.3576, 0.9377], ["O", 0.3304, 0.6469, 0.8909], ["O", 0.7161, 0.2471, 0.9435], ["Si", 0.998, 0.367, 0.6595], ["Si", 0.1674, 0.1296, 0.3847], ["Al", 0.555, 0.1031, 0.3392], ["O", 0.5672, 0.8087, 0.4259], ["O", 0.5308, 0.2333, 0.7508], ["O", 0.3316, 0.112, 0.597], ["Al", 0.818, 0.144, 0.6259], ["O", 0.6598, 0.8577, 0.6301], ["Al", 0.4334, 0.1162, 0.7107], ["N", 0.0274, 0.419, 0.5251], ["Si", 0.6022, 0.5111, 0.5366], ["O", 0.2788, 0.9658, 0.8453], ["Al", 0.6441, 0.5444, 0.7961], ["N", 0.041, 0.9964, 0.1515], ["O", 0.5145, 0.9947, 0.6796], ["N", 0.0175, 0.1283, 0.3646], ["Al", 0.3034, 0.3343, 0.2567], ["Al", 0.6475, 0.9616, 0.753], ["O", 0.1862, 0.5398, 0.7108], ["Al", 0.0053, 0.2594, 0.4636], ["Al", 0.4574, 0.3692, 0.7348], ["O", 0.165, 0.7772, 0.7668], ["O", 0.6463, 0.3936, 0.4807], ["O", 0.943, 0.4731, 0.7215], ["O", 0.3675, 0.2955, 0.116], ["Al", 0.8081, 0.78, 0.8124], ["O", 0.4423, 0.1068, 0.2328], ["O", 0.2031, 0.4122, 0.17], ["Al", 0.8632, 0.5585, 0.8136], ["Al", 0.201, 0.647, 0.8209], ["O", 0.1072, 0.6259, 0.9543], ["O", 0.9394, 0.2614, 0.9079], ["O", 0.4046, 0.5067, 0.0616], ["O", 0.5756, 0.3042, 0.1192], ["Al", 0.6477, 0.9666, 0.997], ["Al", 0.2309, 0.4064, 0.7808], ["O", 0.6253, 0.097, 0.0894], ["O", 0.4966, 0.0416, 0.4621], ["O", 0.2597, 0.4877, 0.4616], ["O", 0.1215, 0.3129, 0.7142], ["O", 0.0657, 0.9708, 0.7404], ["Si", 0.0183, 0.7561, 0.4312], ["O", 0.0552, 0.7934, 0.3025], ["O", 0.328, 0.3456, 0.659], ["Al", 0.3492, 0.0082, 0.4899], ["O", 0.8475, 0.3093, 0.4186], ["Al", 0.0122, 0.7516, 0.9863], ["N", 0.6847, 0.8762, 0.1211], ["O", 0.7478, 0.4488, 0.844], ["Si", 0.1567, 0.9026, 0.8194], ["O", 0.7412, 0.0925, 0.7432], ["O", 0.5861, 0.0402, 0.8786], ["O", 0.105, 0.8813, 0.9565], ["Si", 0.145, 0.9927, 0.0556], ["O", 0.5682, 0.4743, 0.6786], ["Al", 0.6047, 0.8513, 0.2795], ["O", 0.0243, 0.8824, 0.4978], ["N", 0.9992, 0.4895, 0.1296], ["Al", 0.7492, 0.7311, 0.6082], ["N", 0.4176, 0.429, 0.3001], ["O", 0.8006, 0.3756, 0.1017], ["Al", 0.7134, 0.235, 0.1], ["O", 0.8933, 0.0301, 0.5633], ["O", 0.7079, 0.1847, 0.5386], ["N", 0.8754, 0.942, 0.2933], ["O", 0.3843, 0.8641, 0.5229], ["N", 0.7441, 0.652, 0.7474], ["O", 0.8791, 0.7216, 0.4419], ["O", 0.6412, 0.2263, 0.3311], ["O", 0.029, 0.3649, 0.3214], ["Al", 0.235, 0.2239, 0.6397], ["Al", 0.9418, 0.9982, 0.4206], ["O", 0.1471, 0.1965, 0.5148], ["Al", 0.4183, 0.7848, 0.3946], ["Al", 0.779, 0.7461, 0.135], ["O", 0.7771, 0.6011, 0.0917], ["Al", 0.1466, 0.5315, 0.5467], ["O", 0.9197, 0.7077, 0.8766], ["N", 0.9301, 0.7854, 0.1105], ["N", 0.7029, 0.6146, 0.5053], ["Si", 0.7101, 0.2783, 0.439], ["O", 0.7202, 0.8845, 0.8717], ["O", 0.3602, 0.6586, 0.3514], ["Si", 0.8484, 0.5016, 0.1562], ["Si", 0.2894, 0.0952, 0.9071], ["Al", 0.4796, 0.1742, 0.0986], ["O", 0.0908, 0.6611, 0.4958], ["O", 0.2205, 0.2298, 0.3081], ["Al", 0.924, 0.4427, 0.4001], ["O", 0.9274, 0.4882, 0.9326], ["O", 0.5483, 0.5816, 0.8999]]}, "structure_after_r2scan": {"lattice_angstrom": [[11.66, -0.082, -0.056], [-0.082, 11.544, -0.104], [-0.056, -0.104, 11.664]], "sites_fractional": [["Si", 0.3767, 0.5272, 0.3993], ["O", 0.2657, 0.9584, 0.1101], ["N", 0.3738, 0.4215, 0.8654], ["O", 0.6511, 0.9925, 0.3121], ["O", 0.4765, 0.5485, 0.4986], ["O", 0.9297, 0.2484, 0.6231], ["O", 0.8686, 0.82, 0.6765], ["Si", 0.9786, 0.8766, 0.2126], ["N", 0.8385, 0.5306, 0.3053], ["O", 0.823, 0.1395, 0.1677], ["O", 0.4389, 0.8682, 0.2634], ["N", 0.2509, 0.0132, 0.3689], ["N", 0.1607, 0.1164, 0.9733], ["N", 0.1512, 0.3951, 0.9461], ["Al", 0.9695, 0.9221, 0.6365], ["O", 0.4031, 0.1179, 0.9802], ["Al", 0.0683, 0.2452, 0.9707], ["Al", 0.7561, 0.0019, 0.2071], ["Si", 0.07, 0.3806, 0.1927], ["Si", 0.7757, 0.6437, 0.3784], ["O", 0.0386, 0.253, 0.1293], ["Al", 0.3406, 0.9838, 0.2378], ["Si", 0.0534, 0.4996, 0.9923], ["Al", 0.645, 0.1715, 0.8371], ["Al", 0.4818, 0.4117, 0.1616], ["Si", 0.4215, 0.5509, 0.9273], ["Al", 0.2917, 0.3969, 0.0261], ["O", 0.7125, 0.7242, 0.2805], ["O", 0.3028, 0.1745, 0.7914], ["Al", 0.9719, 0.1293, 0.2059], ["Al", 0.5377, 0.908, 0.5427], ["Al", 0.8293, 0.3563, 0.9377], ["O", 0.3325, 0.6497, 0.8961], ["O", 0.7168, 0.2449, 0.9453], ["Si", 0.9996, 0.3687, 0.6601], ["Si", 0.1667, 0.1285, 0.3819], ["Al", 0.5547, 0.1018, 0.3392], ["O", 0.5652, 0.8079, 0.4229], ["O", 0.5283, 0.2326, 0.754], ["O", 0.3287, 0.1086, 0.5985], ["Al", 0.8159, 0.1447, 0.6266], ["O", 0.6564, 0.856, 0.6299], ["Al", 0.4298, 0.1136, 0.713], ["N", 0.0288, 0.4204, 0.5266], ["Si", 0.6018, 0.5115, 0.5374], ["O", 0.2779, 0.966, 0.8458], ["Al", 0.645, 0.5434, 0.7982], ["N", 0.0414, 0.9981, 0.1519], ["O", 0.5121, 0.9933, 0.6791], ["N", 0.0162, 0.1289, 0.3638], ["Al", 0.3039, 0.3321, 0.2555], ["Al", 0.6451, 0.9598, 0.7531], ["O", 0.1899, 0.5409, 0.7116], ["Al", 0.0075, 0.2621, 0.4614], ["Al", 0.4573, 0.3693, 0.7364], ["O", 0.164, 0.7762, 0.7671], ["O", 0.6433, 0.3929, 0.4801], ["O", 0.9455, 0.4756, 0.7228], ["O", 0.3683, 0.2962, 0.1149], ["Al", 0.8102, 0.7811, 0.8132], ["O", 0.4423, 0.1064, 0.232], ["O", 0.2049, 0.4133, 0.1721], ["Al", 0.8638, 0.5586, 0.815], ["Al", 0.2031, 0.6485, 0.8243], ["O", 0.1085, 0.6284, 0.9556], ["O", 0.9394, 0.2603, 0.905], ["O", 0.4083, 0.5091, 0.0644], ["O", 0.5771, 0.3046, 0.1198], ["Al", 0.6463, 0.9631, 0.9967], ["Al", 0.2333, 0.4073, 0.7801], ["O", 0.6244, 0.0948, 0.0894], ["O", 0.4951, 0.0414, 0.4611], ["O", 0.2606, 0.4859, 0.4624], ["O", 0.1224, 0.313, 0.7137], ["O", 0.0648, 0.9724, 0.7412], ["Si", 0.0212, 0.7576, 0.4298], ["O", 0.0574, 0.7956, 0.3019], ["O", 0.3289, 0.3455, 0.6586], ["Al", 0.3477, 0.0067, 0.4884], ["O", 0.8475, 0.3114, 0.4197], ["Al", 0.0126, 0.752, 0.9868], ["N", 0.6825, 0.8726, 0.1202], ["O", 0.7478, 0.4467, 0.8441], ["Si", 0.1545, 0.9032, 0.8196], ["O", 0.738, 0.0931, 0.7423], ["O", 0.5845, 0.0371, 0.8789], ["O", 0.1026, 0.8834, 0.9555], ["Si", 0.1446, 0.9951, 0.0563], ["O", 0.5679, 0.4738, 0.6787], ["Al", 0.603, 0.8487, 0.277], ["O", 0.0253, 0.8854, 0.4985], ["N", 0.0022, 0.4924, 0.1314], ["Al", 0.747, 0.7306, 0.6109], ["N", 0.4203, 0.4259, 0.3022], ["O", 0.8044, 0.3734, 0.1018], ["Al", 0.7139, 0.2341, 0.1012], ["O", 0.8902, 0.03, 0.5625], ["O", 0.7071, 0.1855, 0.5381], ["N", 0.8745, 0.9396, 0.2925], ["O", 0.3824, 0.862, 0.5195], ["N", 0.7443, 0.651, 0.7484], ["O", 0.8827, 0.7221, 0.4392], ["O", 0.6432, 0.2251, 0.3294], ["O", 0.0283, 0.3667, 0.3216], ["Al", 0.2346, 0.2231, 0.6389], ["Al", 0.9401, 0.9986, 0.4207], ["O", 0.149, 0.1982, 0.512], ["Al", 0.4166, 0.7832, 0.3906], ["Al", 0.7785, 0.7449, 0.1355], ["O", 0.7769, 0.598, 0.0919], ["Al", 0.1492, 0.5333, 0.5468], ["O", 0.9213, 0.7077, 0.8752], ["N", 0.9297, 0.7841, 0.11], ["N", 0.7047, 0.6143, 0.5049], ["Si", 0.7105, 0.2788, 0.4393], ["O", 0.7214, 0.8854, 0.8717], ["O", 0.3585, 0.6545, 0.348], ["Si", 0.8508, 0.5018, 0.1569], ["Si", 0.2882, 0.0974, 0.9074], ["Al", 0.481, 0.173, 0.0987], ["O", 0.0941, 0.6627, 0.4936], ["O", 0.2172, 0.2275, 0.3023], ["Al", 0.9252, 0.4457, 0.4021], ["O", 0.9281, 0.4888, 0.9344], ["O", 0.5507, 0.5845, 0.9018]]}, "run_times": ["r²SCAN and HSE06 on the channel's crystal in our DFT code (8 atoms): 8 s on 16 vCPUs (Intel Xeon).", "melt and quench of the insulator on the channel with PET-MAD, 10 runs (294 atoms): 1,476 to 3,070 s each on 16 vCPUs (AMD EPYC).", "r²SCAN relaxation of the stack in our DFT code, 10 runs (390 atoms): 144 to 233 s each on 16 vCPUs (AMD EPYC, Intel Xeon).", "melt, quench and vibrations of the glass with PET-MAD, on its energy's gradient, 6 runs (125 atoms): 3,963 to 4,292 s each on 4 vCPUs (AMD EPYC).", "r²SCAN relaxation of the glass in our DFT code, 6 runs (125 atoms): 87 to 322 s each on 16 vCPUs (AMD EPYC).", "levels of the glass in our DFT code, once with HSE06 and twice with dielectric-dependent PBE0, 6 runs (125 atoms): 143 to 251 s each on 16 vCPUs (AMD EPYC, Intel Xeon)."]}